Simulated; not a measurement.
{"series": "Ions by the loss of X from AlX, in the gas", "what_changes": "the ligand X", "about": "These values are gathered from the members' own records, and the series may have further members that aren't given here. A pair of members is compared in the methods that have both. The methods disagree on it if two put it in opposite orders, each by more than any stated margin, and it's otherwise too close to tell if one is within that margin. Signs are counted likewise. A percentage is null where the mean size is within the margin. Agreement between methods doesn't show that they're right.", "quantities": [{"quantity": "the threshold at 0 K of dissociative attachment, with the electron on what is lost, in eV", "methods_and_checks": ["A threshold is the least energy that an electron has to bring for the parts at rest, with no barrier or resonance calculated, and a negative one means that the step gives out energy. Single points in PySCF, in a triple-zeta basis with diffuse functions (quadruple zeta for CCSD(T)), on ωB97X-D3(BJ) structures, with a shared spin–orbit shift and, unless the value is vertical, zero-point energy. A member may never have been made. Each ion has the lowest form that any start reached. Other isomers weren't searched for, and may lie lower. Thresholds of attachment aren't checked against measurements."], "members": [{"member": "e⁻ + AlCp → Al + Cp⁻ (X = Cp)", "ωB97M-V": 2.32, "PBE0-D3(BJ)": 2.24, "r²SCAN-D4": 2.21, "B2GP-PLYP-D3(BJ)": 2.17, "CCSD(T)": 2.2}, {"member": "e⁻ + Al(MeCp) → Al + MeCp⁻ (X = MeCp, methylcyclopentadienyl)", "ωB97M-V": 2.4, "PBE0-D3(BJ)": 2.33, "r²SCAN-D4": 2.29, "B2GP-PLYP-D3(BJ)": 2.27, "CCSD(T)": 2.28}, {"member": "e⁻ + Al(EtCp) → Al + EtCp⁻ (X = EtCp, ethylcyclopentadienyl)", "ωB97M-V": 2.35, "PBE0-D3(BJ)": 2.27, "r²SCAN-D4": 2.23, "B2GP-PLYP-D3(BJ)": 2.2, "CCSD(T)": 2.22}, {"member": "e⁻ + Al(C5Me5) → Al + C5Me5⁻ (X = C5Me5, pentamethylcyclopentadienyl)", "ωB97M-V": 2.63, "PBE0-D3(BJ)": 2.54, "r²SCAN-D4": 2.5, "B2GP-PLYP-D3(BJ)": 2.53}, {"member": "e⁻ + Al(allyl) → Al + allyl⁻ (X = allyl, allyl)", "ωB97M-V": 2.26, "PBE0-D3(BJ)": 2.22, "r²SCAN-D4": 2.22, "B2GP-PLYP-D3(BJ)": 2.16, "CCSD(T)": 2.18}, {"member": "e⁻ + AlH → Al + H⁻ (X = H)", "ωB97M-V": 2.35, "PBE0-D3(BJ)": 2.3, "r²SCAN-D4": 2.22, "B2GP-PLYP-D3(BJ)": 2.45, "CCSD(T)": 2.34}, {"member": "e⁻ + AlMe → Al + CH3⁻ (X = Me)", "ωB97M-V": 3.07, "PBE0-D3(BJ)": 3.01, "r²SCAN-D4": 2.93, "B2GP-PLYP-D3(BJ)": 3.01, "CCSD(T)": 2.99}, {"member": "e⁻ + AlEt → Al + C2H5⁻ (X = Et)", "ωB97M-V": 3.06, "PBE0-D3(BJ)": 3.02, "r²SCAN-D4": 2.92, "B2GP-PLYP-D3(BJ)": 3.04, "CCSD(T)": 2.99}, {"member": "e⁻ + Al(iPr) → Al + iPr⁻ (X = iPr, isopropyl)", "ωB97M-V": 2.9, "PBE0-D3(BJ)": 2.82, "r²SCAN-D4": 2.68, "B2GP-PLYP-D3(BJ)": 2.87, "CCSD(T)": 2.82}, {"member": "e⁻ + Al(iBu) → Al + iBu⁻ (X = iBu, isobutyl)", "ωB97M-V": 2.8, "PBE0-D3(BJ)": 2.76, "r²SCAN-D4": 2.63, "B2GP-PLYP-D3(BJ)": 2.77, "CCSD(T)": 2.71}, {"member": "e⁻ + Al(tBu) → Al + tBu⁻ (X = tBu, tert-butyl)", "ωB97M-V": 2.65, "PBE0-D3(BJ)": 2.54, "r²SCAN-D4": 2.37, "B2GP-PLYP-D3(BJ)": 2.58, "CCSD(T)": 2.52}, {"member": "e⁻ + Al(CF3) → Al + CF3⁻ (X = CF3, trifluoromethyl)", "ωB97M-V": 1.37, "PBE0-D3(BJ)": 1.35, "r²SCAN-D4": 1.27, "B2GP-PLYP-D3(BJ)": 1.35, "CCSD(T)": 1.33}, {"member": "e⁻ + Al(vinyl) → Al + C2H3⁻ (X = vinyl, vinyl)", "ωB97M-V": 2.79, "PBE0-D3(BJ)": 2.77, "r²SCAN-D4": 2.7, "B2GP-PLYP-D3(BJ)": 2.81, "CCSD(T)": 2.75}, {"member": "e⁻ + Al(SiH3) → Al + SiH3⁻ (X = SiH3, silyl)", "ωB97M-V": 1.02, "PBE0-D3(BJ)": 1.04, "r²SCAN-D4": 0.94, "B2GP-PLYP-D3(BJ)": 1.14, "CCSD(T)": 1.05}, {"member": "e⁻ + AlF → Al + F⁻ (X = F)", "ωB97M-V": 3.68, "PBE0-D3(BJ)": 3.48, "r²SCAN-D4": 3.54, "B2GP-PLYP-D3(BJ)": 3.54, "CCSD(T)": 3.61}, {"member": "e⁻ + AlCl → Al + Cl⁻ (X = Cl)", "ωB97M-V": 1.72, "PBE0-D3(BJ)": 1.58, "r²SCAN-D4": 1.57, "B2GP-PLYP-D3(BJ)": 1.64, "CCSD(T)": 1.65}, {"member": "e⁻ + AlBr → Al + Br⁻ (X = Br)", "ωB97M-V": 1.3, "PBE0-D3(BJ)": 1.19, "r²SCAN-D4": 1.17, "B2GP-PLYP-D3(BJ)": 1.25, "CCSD(T)": 1.2}, {"member": "e⁻ + AlI → Al + I⁻ (X = I)", "ωB97M-V": 0.77, "PBE0-D3(BJ)": 0.7, "r²SCAN-D4": 0.65, "B2GP-PLYP-D3(BJ)": 0.79, "CCSD(T)": 0.68}, {"member": "e⁻ + Al(NCO) → Al + NCO⁻ (X = NCO, isocyanato)", "ωB97M-V": 1.86, "PBE0-D3(BJ)": 1.77, "r²SCAN-D4": 1.79, "B2GP-PLYP-D3(BJ)": 1.79, "CCSD(T)": 1.71}, {"member": "e⁻ + Al(NH2) → Al + NH2⁻ (X = NH2, amido)", "ωB97M-V": 3.77, "PBE0-D3(BJ)": 3.67, "r²SCAN-D4": 3.64, "B2GP-PLYP-D3(BJ)": 3.68, "CCSD(T)": 3.64}, {"member": "e⁻ + Al(NMe2) → Al + NMe2⁻ (X = NMe2, dimethylamido)", "ωB97M-V": 3.34, "PBE0-D3(BJ)": 3.2, "r²SCAN-D4": 3.13, "B2GP-PLYP-D3(BJ)": 3.31, "CCSD(T)": 3.3}, {"member": "e⁻ + Al(NEt2) → Al + NEt2⁻ (X = NEt2, diethylamido)", "ωB97M-V": 3.08, "PBE0-D3(BJ)": 2.97, "r²SCAN-D4": 2.88, "B2GP-PLYP-D3(BJ)": 3.04, "CCSD(T)": 3.0}, {"member": "e⁻ + Al(OH) → Al + OH⁻ (X = OH, hydroxo)", "ωB97M-V": 3.97, "PBE0-D3(BJ)": 3.82, "r²SCAN-D4": 3.84, "B2GP-PLYP-D3(BJ)": 3.84, "CCSD(T)": 3.84}, {"member": "e⁻ + Al(OMe) → Al + OCH3⁻ (X = OMe, methoxo)", "ωB97M-V": 3.61, "PBE0-D3(BJ)": 3.41, "r²SCAN-D4": 3.42, "B2GP-PLYP-D3(BJ)": 3.55, "CCSD(T)": 3.55}, {"member": "e⁻ + Al(OEt) → Al + OEt⁻ (X = OEt, ethoxo)", "ωB97M-V": 3.49, "PBE0-D3(BJ)": 3.3, "r²SCAN-D4": 3.28, "B2GP-PLYP-D3(BJ)": 3.43, "CCSD(T)": 3.42}, {"member": "e⁻ + Al(OiPr) → Al + OiPr⁻ (X = OiPr, isopropoxo)", "ωB97M-V": 3.42, "PBE0-D3(BJ)": 3.24, "r²SCAN-D4": 3.21, "B2GP-PLYP-D3(BJ)": 3.36, "CCSD(T)": 3.33}, {"member": "e⁻ + Al(OSiH3) → Al + SiH3O⁻ (X = OSiH3, siloxo)", "ωB97M-V": 2.8, "PBE0-D3(BJ)": 2.63, "r²SCAN-D4": 2.6, "B2GP-PLYP-D3(BJ)": 2.78, "CCSD(T)": 2.73}, {"member": "e⁻ + Al(SH) → Al + SH⁻ (X = SH, sulfanyl)", "ωB97M-V": 1.71, "PBE0-D3(BJ)": 1.64, "r²SCAN-D4": 1.6, "B2GP-PLYP-D3(BJ)": 1.68, "CCSD(T)": 1.64}, {"member": "e⁻ + Al(O2CH) → Al + O2CH⁻ (X = O2CH, formato)", "ωB97M-V": 2.02, "PBE0-D3(BJ)": 1.82, "r²SCAN-D4": 1.83, "B2GP-PLYP-D3(BJ)": 1.88, "CCSD(T)": 1.94}, {"member": "e⁻ + Al(OAc) → Al + OAc⁻ (X = OAc, acetato)", "ωB97M-V": 2.28, "PBE0-D3(BJ)": 2.1, "r²SCAN-D4": 2.11, "B2GP-PLYP-D3(BJ)": 2.15, "CCSD(T)": 2.18}, {"member": "e⁻ + Al(acac) → Al + acac⁻ (X = acac, acetylacetonato)", "ωB97M-V": 2.5, "PBE0-D3(BJ)": 2.36, "r²SCAN-D4": 2.37, "B2GP-PLYP-D3(BJ)": 2.44, "CCSD(T)": 2.41}, {"member": "e⁻ + Al(hfac) → Al + hfac⁻ (X = hfac, hexafluoroacetylacetonato)", "ωB97M-V": 1.34, "PBE0-D3(BJ)": 1.19, "r²SCAN-D4": 1.17, "B2GP-PLYP-D3(BJ)": 1.25}, {"member": "e⁻ + Al(Me-amd) → Al + Me-amd⁻ (X = Me-amd, N,N'-dimethylacetamidinato)", "ωB97M-V": 2.72, "PBE0-D3(BJ)": 2.66, "r²SCAN-D4": 2.6, "B2GP-PLYP-D3(BJ)": 2.68, "CCSD(T)": 2.66}, {"member": "e⁻ + Al(dmae) → Al + dmae⁻ (X = dmae, 2-dimethylaminoethoxo)", "ωB97M-V": 3.59, "PBE0-D3(BJ)": 3.45, "r²SCAN-D4": 3.4, "B2GP-PLYP-D3(BJ)": 3.56, "CCSD(T)": 3.55}], "agreement": {"margin": 0.05, "all methods": {"on_each_member's_sign": {"agree": 34, "disagree": 0}, "on_each_pair's_order": {"agree": 527, "disagree": 1, "too_close_to_tell": 33}}, "PBE0-D3(BJ) against ωB97M-V": {"on_each_member's_sign": {"agree": 34, "disagree": 0}, "on_each_pair's_order": {"agree": 535, "disagree": 0, "too_close_to_tell": 26}, "mean_difference": -0.104, "mean_absolute_difference_as_percent_of_the_mean_size": 4.1, "mean_absolute_difference_in_changes_between_members_as_percent_of_their_mean_size": 7.1}, "r²SCAN-D4 against ωB97M-V": {"on_each_member's_sign": {"agree": 34, "disagree": 0}, "on_each_pair's_order": {"agree": 534, "disagree": 0, "too_close_to_tell": 27}, "mean_difference": -0.148, "mean_absolute_difference_as_percent_of_the_mean_size": 5.8, "mean_absolute_difference_in_changes_between_members_as_percent_of_their_mean_size": 5.9}, "B2GP-PLYP-D3(BJ) against ωB97M-V": {"on_each_member's_sign": {"agree": 34, "disagree": 0}, "on_each_pair's_order": {"agree": 536, "disagree": 0, "too_close_to_tell": 25}, "mean_difference": -0.0574, "mean_absolute_difference_as_percent_of_the_mean_size": 2.8, "mean_absolute_difference_in_changes_between_members_as_percent_of_their_mean_size": 7.2}, "CCSD(T) against ωB97M-V": {"on_each_member's_sign": {"agree": 32, "disagree": 0}, "on_each_pair's_order": {"agree": 475, "disagree": 0, "too_close_to_tell": 21}, "mean_difference": -0.0797, "mean_absolute_difference_as_percent_of_the_mean_size": 3.1, "mean_absolute_difference_in_changes_between_members_as_percent_of_their_mean_size": 4.4}}}, {"quantity": "the threshold at 0 K of dissociative ionisation, in eV", "methods_and_checks": ["A threshold is the least energy that an electron has to bring for the parts at rest, with no barrier or resonance calculated, and a negative one means that the step gives out energy. Single points in PySCF, in a triple-zeta basis with diffuse functions (quadruple zeta for CCSD(T)), on ωB97X-D3(BJ) structures, with a shared spin–orbit shift and, unless the value is vertical, zero-point energy. A member may never have been made. Each ion has the lowest form that any start reached. Other isomers weren't searched for, and may lie lower. The check that follows covers only the members that are marked as within it. On 16 measured thresholds of dissociative ionisation (of halomethanes, three hydrides and three carbonyls), ωB97M-V is off by a mean of 0.25 eV (2.1%), which passes the limit of 3% that was set beforehand, as do its trends."], "members": [{"member": "e⁻ + AlCp → Al⁺ + Cp + 2 e⁻ (X = Cp)", "ωB97M-V": 9.76, "PBE0-D3(BJ)": 10.06, "r²SCAN-D4": 10.06, "B2GP-PLYP-D3(BJ)": 9.89, "CCSD(T)": 9.98}, {"member": "e⁻ + Al(MeCp) → Al⁺ + MeCp + 2 e⁻ (X = MeCp, methylcyclopentadienyl)", "ωB97M-V": 9.66, "PBE0-D3(BJ)": 9.96, "r²SCAN-D4": 9.96, "B2GP-PLYP-D3(BJ)": 9.8, "CCSD(T)": 9.91}, {"member": "e⁻ + Al(EtCp) → Al⁺ + EtCp + 2 e⁻ (X = EtCp, ethylcyclopentadienyl)", "ωB97M-V": 9.68, "PBE0-D3(BJ)": 9.97, "r²SCAN-D4": 9.96, "B2GP-PLYP-D3(BJ)": 9.81, "CCSD(T)": 9.92}, {"member": "e⁻ + Al(C5Me5) → Al⁺ + C5Me5 + 2 e⁻ (X = C5Me5, pentamethylcyclopentadienyl)", "ωB97M-V": 9.55, "PBE0-D3(BJ)": 9.82, "r²SCAN-D4": 9.81, "B2GP-PLYP-D3(BJ)": 9.73}, {"member": "e⁻ + Al(allyl) → Al⁺ + allyl + 2 e⁻ (X = allyl, allyl)", "ωB97M-V": 8.41, "PBE0-D3(BJ)": 8.71, "r²SCAN-D4": 8.72, "B2GP-PLYP-D3(BJ)": 8.51, "CCSD(T)": 8.62}, {"member": "e⁻ + AlH → Al⁺ + H + 2 e⁻ (X = H)", "ωB97M-V": 8.77, "PBE0-D3(BJ)": 8.97, "r²SCAN-D4": 9.06, "B2GP-PLYP-D3(BJ)": 8.84, "CCSD(T)": 9.02}, {"member": "e⁻ + AlMe → Al⁺ + CH3 + 2 e⁻ (X = Me)", "ωB97M-V": 8.78, "PBE0-D3(BJ)": 9.02, "r²SCAN-D4": 8.96, "B2GP-PLYP-D3(BJ)": 8.85, "CCSD(T)": 9.01}, {"member": "e⁻ + AlEt → Al⁺ + C2H5 + 2 e⁻ (X = Et)", "ωB97M-V": 8.48, "PBE0-D3(BJ)": 8.72, "r²SCAN-D4": 8.65, "B2GP-PLYP-D3(BJ)": 8.58, "CCSD(T)": 8.74}, {"member": "e⁻ + Al(iPr) → Al⁺ + iPr + 2 e⁻ (X = iPr, isopropyl)", "ωB97M-V": 8.27, "PBE0-D3(BJ)": 8.5, "r²SCAN-D4": 8.42, "B2GP-PLYP-D3(BJ)": 8.4, "CCSD(T)": 8.56}, {"member": "e⁻ + Al(iBu) → Al⁺ + iBu + 2 e⁻ (X = iBu, isobutyl)", "ωB97M-V": 8.52, "PBE0-D3(BJ)": 8.78, "r²SCAN-D4": 8.7, "B2GP-PLYP-D3(BJ)": 8.64, "CCSD(T)": 8.78}, {"member": "e⁻ + Al(tBu) → Al⁺ + tBu + 2 e⁻ (X = tBu, tert-butyl)", "ωB97M-V": 8.17, "PBE0-D3(BJ)": 8.38, "r²SCAN-D4": 8.3, "B2GP-PLYP-D3(BJ)": 8.32, "CCSD(T)": 8.47}, {"member": "e⁻ + Al(CF3) → Al⁺ + CF3 + 2 e⁻ (X = CF3, trifluoromethyl)", "ωB97M-V": 8.87, "PBE0-D3(BJ)": 8.94, "r²SCAN-D4": 8.93, "B2GP-PLYP-D3(BJ)": 8.88, "CCSD(T)": 9.06}, {"member": "e⁻ + Al(vinyl) → Al⁺ + C2H3 + 2 e⁻ (X = vinyl, vinyl)", "ωB97M-V": 9.15, "PBE0-D3(BJ)": 9.38, "r²SCAN-D4": 9.32, "B2GP-PLYP-D3(BJ)": 9.29, "CCSD(T)": 9.39}, {"member": "e⁻ + Al(SiH3) → Al⁺ + SiH3 + 2 e⁻ (X = SiH3, silyl)", "ωB97M-V": 8.13, "PBE0-D3(BJ)": 8.44, "r²SCAN-D4": 8.37, "B2GP-PLYP-D3(BJ)": 8.26, "CCSD(T)": 8.39}, {"member": "e⁻ + AlF → Al⁺ + F + 2 e⁻ (X = F)", "ωB97M-V": 12.67, "PBE0-D3(BJ)": 12.79, "r²SCAN-D4": 12.98, "B2GP-PLYP-D3(BJ)": 12.77, "CCSD(T)": 12.92}, {"member": "e⁻ + AlCl → Al⁺ + Cl + 2 e⁻ (X = Cl)", "ωB97M-V": 10.96, "PBE0-D3(BJ)": 11.19, "r²SCAN-D4": 11.31, "B2GP-PLYP-D3(BJ)": 11.03, "CCSD(T)": 11.14}, {"member": "e⁻ + AlBr → Al⁺ + Br + 2 e⁻ (X = Br)", "ωB97M-V": 10.19, "PBE0-D3(BJ)": 10.53, "r²SCAN-D4": 10.65, "B2GP-PLYP-D3(BJ)": 10.36, "CCSD(T)": 10.43}, {"member": "e⁻ + AlI → Al⁺ + I + 2 e⁻ (X = I)", "ωB97M-V": 9.35, "PBE0-D3(BJ)": 9.75, "r²SCAN-D4": 9.82, "B2GP-PLYP-D3(BJ)": 9.58, "CCSD(T)": 9.59}, {"member": "e⁻ + Al(NCO) → Al⁺ + NCO + 2 e⁻ (X = NCO, isocyanato)", "ωB97M-V": 11.0, "PBE0-D3(BJ)": 11.27, "r²SCAN-D4": 11.3, "B2GP-PLYP-D3(BJ)": 11.26, "CCSD(T)": 11.26}, {"member": "e⁻ + Al(NH2) → Al⁺ + NH2 + 2 e⁻ (X = NH2, amido)", "ωB97M-V": 10.09, "PBE0-D3(BJ)": 10.29, "r²SCAN-D4": 10.33, "B2GP-PLYP-D3(BJ)": 10.21, "CCSD(T)": 10.33}, {"member": "e⁻ + Al(NMe2) → Al⁺ + NMe2 + 2 e⁻ (X = NMe2, dimethylamido)", "ωB97M-V": 9.46, "PBE0-D3(BJ)": 9.68, "r²SCAN-D4": 9.69, "B2GP-PLYP-D3(BJ)": 9.66, "CCSD(T)": 9.77}, {"member": "e⁻ + Al(NEt2) → Al⁺ + NEt2 + 2 e⁻ (X = NEt2, diethylamido)", "ωB97M-V": 9.39, "PBE0-D3(BJ)": 9.64, "r²SCAN-D4": 9.64, "B2GP-PLYP-D3(BJ)": 9.59, "CCSD(T)": 9.7}, {"member": "e⁻ + Al(OH) → Al⁺ + OH + 2 e⁻ (X = OH, hydroxo)", "ωB97M-V": 11.34, "PBE0-D3(BJ)": 11.48, "r²SCAN-D4": 11.61, "B2GP-PLYP-D3(BJ)": 11.46, "CCSD(T)": 11.59}, {"member": "e⁻ + Al(OMe) → Al⁺ + OCH3 + 2 e⁻ (X = OMe, methoxo)", "ωB97M-V": 10.73, "PBE0-D3(BJ)": 10.87, "r²SCAN-D4": 10.96, "B2GP-PLYP-D3(BJ)": 10.93, "CCSD(T)": 11.06}, {"member": "e⁻ + Al(OEt) → Al⁺ + OEt + 2 e⁻ (X = OEt, ethoxo)", "note": "OEt keeps 1 imaginary mode, of up to 64i cm⁻¹, which pushing the atoms that way didn't remove.", "ωB97M-V": 10.7, "PBE0-D3(BJ)": 10.85, "r²SCAN-D4": 10.93, "B2GP-PLYP-D3(BJ)": 10.92, "CCSD(T)": 11.04}, {"member": "e⁻ + Al(OiPr) → Al⁺ + OiPr + 2 e⁻ (X = OiPr, isopropoxo)", "ωB97M-V": 10.8, "PBE0-D3(BJ)": 10.96, "r²SCAN-D4": 11.04, "B2GP-PLYP-D3(BJ)": 11.02, "CCSD(T)": 11.13}, {"member": "e⁻ + Al(OSiH3) → Al⁺ + SiH3O + 2 e⁻ (X = OSiH3, siloxo)", "ωB97M-V": 11.62, "PBE0-D3(BJ)": 11.77, "r²SCAN-D4": 11.85, "B2GP-PLYP-D3(BJ)": 11.87, "CCSD(T)": 11.96}, {"member": "e⁻ + Al(SH) → Al⁺ + SH + 2 e⁻ (X = SH, sulfanyl)", "ωB97M-V": 9.63, "PBE0-D3(BJ)": 9.91, "r²SCAN-D4": 9.97, "B2GP-PLYP-D3(BJ)": 9.74, "CCSD(T)": 9.86}, {"member": "e⁻ + Al(O2CH) → Al⁺ + O2CH + 2 e⁻ (X = O2CH, formato)", "ωB97M-V": 11.18, "PBE0-D3(BJ)": 11.24, "r²SCAN-D4": 11.19, "B2GP-PLYP-D3(BJ)": 11.37, "CCSD(T)": 11.48}, {"member": "e⁻ + Al(OAc) → Al⁺ + OAc + 2 e⁻ (X = OAc, acetato)", "ωB97M-V": 11.17, "PBE0-D3(BJ)": 11.2, "r²SCAN-D4": 11.14, "B2GP-PLYP-D3(BJ)": 11.19, "CCSD(T)": 11.4}, {"member": "e⁻ + Al(acac) → Al⁺ + acac + 2 e⁻ (X = acac, acetylacetonato)", "ωB97M-V": 10.87, "PBE0-D3(BJ)": 11.13, "r²SCAN-D4": 11.23, "B2GP-PLYP-D3(BJ)": 11.13, "CCSD(T)": 11.13}, {"member": "e⁻ + Al(hfac) → Al⁺ + hfac + 2 e⁻ (X = hfac, hexafluoroacetylacetonato)", "ωB97M-V": 11.0, "PBE0-D3(BJ)": 11.26, "r²SCAN-D4": 11.34, "B2GP-PLYP-D3(BJ)": 11.3}, {"member": "e⁻ + Al(Me-amd) → Al⁺ + Me-amd + 2 e⁻ (X = Me-amd, N,N'-dimethylacetamidinato)", "ωB97M-V": 10.07, "PBE0-D3(BJ)": 10.32, "r²SCAN-D4": 10.33, "B2GP-PLYP-D3(BJ)": 10.33, "CCSD(T)": 10.38}, {"member": "e⁻ + Al(dmae) → Al⁺ + dmae + 2 e⁻ (X = dmae, 2-dimethylaminoethoxo)", "note": "ωB97M-V is 0.38 eV from CCSD(T) for this value, so the main value is unsure.", "ωB97M-V": 10.98, "PBE0-D3(BJ)": 11.1, "r²SCAN-D4": 11.06, "B2GP-PLYP-D3(BJ)": 11.26, "CCSD(T)": 11.36}], "agreement": {"margin": 0.05, "all methods": {"on_each_member's_sign": {"agree": 34, "disagree": 0}, "on_each_pair's_order": {"agree": 521, "disagree": 18, "too_close_to_tell": 22}}, "PBE0-D3(BJ) against ωB97M-V": {"on_each_member's_sign": {"agree": 34, "disagree": 0}, "on_each_pair's_order": {"agree": 533, "disagree": 4, "too_close_to_tell": 24}, "mean_difference": 0.22, "mean_absolute_difference_as_percent_of_the_mean_size": 2.2, "mean_absolute_difference_in_changes_between_members_as_percent_of_their_mean_size": 7.0}, "r²SCAN-D4 against ωB97M-V": {"on_each_member's_sign": {"agree": 34, "disagree": 0}, "on_each_pair's_order": {"agree": 527, "disagree": 11, "too_close_to_tell": 23}, "mean_difference": 0.241, "mean_absolute_difference_as_percent_of_the_mean_size": 2.4, "mean_absolute_difference_in_changes_between_members_as_percent_of_their_mean_size": 9.1}, "B2GP-PLYP-D3(BJ) against ωB97M-V": {"on_each_member's_sign": {"agree": 34, "disagree": 0}, "on_each_pair's_order": {"agree": 536, "disagree": 4, "too_close_to_tell": 21}, "mean_difference": 0.158, "mean_absolute_difference_as_percent_of_the_mean_size": 1.6, "mean_absolute_difference_in_changes_between_members_as_percent_of_their_mean_size": 6.4}, "CCSD(T) against ωB97M-V": {"on_each_member's_sign": {"agree": 32, "disagree": 0}, "on_each_pair's_order": {"agree": 476, "disagree": 0, "too_close_to_tell": 20}, "mean_difference": 0.267, "mean_absolute_difference_as_percent_of_the_mean_size": 2.7, "mean_absolute_difference_in_changes_between_members_as_percent_of_their_mean_size": 3.9}}}, {"quantity": "the threshold at 0 K of dissociative attachment, with the electron on what remains, in eV", "methods_and_checks": ["A threshold is the least energy that an electron has to bring for the parts at rest, with no barrier or resonance calculated, and a negative one means that the step gives out energy. Single points in PySCF, in a triple-zeta basis with diffuse functions (quadruple zeta for CCSD(T)), on ωB97X-D3(BJ) structures, with a shared spin–orbit shift and, unless the value is vertical, zero-point energy. A member may never have been made. Each ion has the lowest form that any start reached. Other isomers weren't searched for, and may lie lower. Thresholds of attachment aren't checked against measurements."], "members": [{"member": "e⁻ + AlCp → Al⁻ + Cp (X = Cp)", "ωB97M-V": 3.78, "PBE0-D3(BJ)": 3.47, "r²SCAN-D4": 3.31, "B2GP-PLYP-D3(BJ)": 3.71, "CCSD(T)": 3.58}, {"member": "e⁻ + Al(MeCp) → Al⁻ + MeCp (X = MeCp, methylcyclopentadienyl)", "ωB97M-V": 3.68, "PBE0-D3(BJ)": 3.37, "r²SCAN-D4": 3.21, "B2GP-PLYP-D3(BJ)": 3.62, "CCSD(T)": 3.51}, {"member": "e⁻ + Al(EtCp) → Al⁻ + EtCp (X = EtCp, ethylcyclopentadienyl)", "ωB97M-V": 3.7, "PBE0-D3(BJ)": 3.38, "r²SCAN-D4": 3.22, "B2GP-PLYP-D3(BJ)": 3.63, "CCSD(T)": 3.52}, {"member": "e⁻ + Al(C5Me5) → Al⁻ + C5Me5 (X = C5Me5, pentamethylcyclopentadienyl)", "ωB97M-V": 3.57, "PBE0-D3(BJ)": 3.23, "r²SCAN-D4": 3.07, "B2GP-PLYP-D3(BJ)": 3.55}, {"member": "e⁻ + Al(allyl) → Al⁻ + allyl (X = allyl, allyl)", "ωB97M-V": 2.43, "PBE0-D3(BJ)": 2.12, "r²SCAN-D4": 1.97, "B2GP-PLYP-D3(BJ)": 2.33, "CCSD(T)": 2.22}, {"member": "e⁻ + AlH → Al⁻ + H (X = H)", "ωB97M-V": 2.8, "PBE0-D3(BJ)": 2.38, "r²SCAN-D4": 2.32, "B2GP-PLYP-D3(BJ)": 2.66, "CCSD(T)": 2.62}, {"member": "e⁻ + AlMe → Al⁻ + CH3 (X = Me)", "ωB97M-V": 2.8, "PBE0-D3(BJ)": 2.43, "r²SCAN-D4": 2.22, "B2GP-PLYP-D3(BJ)": 2.66, "CCSD(T)": 2.61}, {"member": "e⁻ + AlEt → Al⁻ + C2H5 (X = Et)", "ωB97M-V": 2.5, "PBE0-D3(BJ)": 2.13, "r²SCAN-D4": 1.9, "B2GP-PLYP-D3(BJ)": 2.4, "CCSD(T)": 2.34}, {"member": "e⁻ + Al(iPr) → Al⁻ + iPr (X = iPr, isopropyl)", "ωB97M-V": 2.29, "PBE0-D3(BJ)": 1.91, "r²SCAN-D4": 1.67, "B2GP-PLYP-D3(BJ)": 2.21, "CCSD(T)": 2.16}, {"member": "e⁻ + Al(iBu) → Al⁻ + iBu (X = iBu, isobutyl)", "ωB97M-V": 2.55, "PBE0-D3(BJ)": 2.19, "r²SCAN-D4": 1.95, "B2GP-PLYP-D3(BJ)": 2.45, "CCSD(T)": 2.38}, {"member": "e⁻ + Al(tBu) → Al⁻ + tBu (X = tBu, tert-butyl)", "ωB97M-V": 2.19, "PBE0-D3(BJ)": 1.79, "r²SCAN-D4": 1.56, "B2GP-PLYP-D3(BJ)": 2.13, "CCSD(T)": 2.07}, {"member": "e⁻ + Al(CF3) → Al⁻ + CF3 (X = CF3, trifluoromethyl)", "ωB97M-V": 2.89, "PBE0-D3(BJ)": 2.35, "r²SCAN-D4": 2.19, "B2GP-PLYP-D3(BJ)": 2.7, "CCSD(T)": 2.66}, {"member": "e⁻ + Al(vinyl) → Al⁻ + C2H3 (X = vinyl, vinyl)", "ωB97M-V": 3.17, "PBE0-D3(BJ)": 2.79, "r²SCAN-D4": 2.57, "B2GP-PLYP-D3(BJ)": 3.1, "CCSD(T)": 2.99}, {"member": "e⁻ + Al(SiH3) → Al⁻ + SiH3 (X = SiH3, silyl)", "ωB97M-V": 2.15, "PBE0-D3(BJ)": 1.85, "r²SCAN-D4": 1.63, "B2GP-PLYP-D3(BJ)": 2.08, "CCSD(T)": 1.99}, {"member": "e⁻ + AlF → Al⁻ + F (X = F)", "ωB97M-V": 6.69, "PBE0-D3(BJ)": 6.2, "r²SCAN-D4": 6.24, "B2GP-PLYP-D3(BJ)": 6.59, "CCSD(T)": 6.52}, {"member": "e⁻ + AlCl → Al⁻ + Cl (X = Cl)", "ωB97M-V": 4.98, "PBE0-D3(BJ)": 4.6, "r²SCAN-D4": 4.56, "B2GP-PLYP-D3(BJ)": 4.85, "CCSD(T)": 4.74}, {"member": "e⁻ + AlBr → Al⁻ + Br (X = Br)", "ωB97M-V": 4.21, "PBE0-D3(BJ)": 3.94, "r²SCAN-D4": 3.91, "B2GP-PLYP-D3(BJ)": 4.18, "CCSD(T)": 4.03}, {"member": "e⁻ + AlI → Al⁻ + I (X = I)", "ωB97M-V": 3.37, "PBE0-D3(BJ)": 3.16, "r²SCAN-D4": 3.07, "B2GP-PLYP-D3(BJ)": 3.4, "CCSD(T)": 3.19}, {"member": "e⁻ + Al(NCO) → Al⁻ + NCO (X = NCO, isocyanato)", "ωB97M-V": 5.03, "PBE0-D3(BJ)": 4.68, "r²SCAN-D4": 4.56, "B2GP-PLYP-D3(BJ)": 5.08, "CCSD(T)": 4.86}, {"member": "e⁻ + Al(NH2) → Al⁻ + NH2 (X = NH2, amido)", "ωB97M-V": 4.12, "PBE0-D3(BJ)": 3.7, "r²SCAN-D4": 3.58, "B2GP-PLYP-D3(BJ)": 4.02, "CCSD(T)": 3.93}, {"member": "e⁻ + Al(NMe2) → Al⁻ + NMe2 (X = NMe2, dimethylamido)", "ωB97M-V": 3.48, "PBE0-D3(BJ)": 3.09, "r²SCAN-D4": 2.95, "B2GP-PLYP-D3(BJ)": 3.47, "CCSD(T)": 3.37}, {"member": "e⁻ + Al(NEt2) → Al⁻ + NEt2 (X = NEt2, diethylamido)", "ωB97M-V": 3.42, "PBE0-D3(BJ)": 3.05, "r²SCAN-D4": 2.89, "B2GP-PLYP-D3(BJ)": 3.41, "CCSD(T)": 3.3}, {"member": "e⁻ + Al(OH) → Al⁻ + OH (X = OH, hydroxo)", "ωB97M-V": 5.36, "PBE0-D3(BJ)": 4.89, "r²SCAN-D4": 4.87, "B2GP-PLYP-D3(BJ)": 5.28, "CCSD(T)": 5.19}, {"member": "e⁻ + Al(OMe) → Al⁻ + OCH3 (X = OMe, methoxo)", "ωB97M-V": 4.75, "PBE0-D3(BJ)": 4.28, "r²SCAN-D4": 4.22, "B2GP-PLYP-D3(BJ)": 4.75, "CCSD(T)": 4.66}, {"member": "e⁻ + Al(OEt) → Al⁻ + OEt (X = OEt, ethoxo)", "note": "OEt keeps 1 imaginary mode, of up to 64i cm⁻¹, which pushing the atoms that way didn't remove.", "ωB97M-V": 4.72, "PBE0-D3(BJ)": 4.26, "r²SCAN-D4": 4.19, "B2GP-PLYP-D3(BJ)": 4.73, "CCSD(T)": 4.64}, {"member": "e⁻ + Al(OiPr) → Al⁻ + OiPr (X = OiPr, isopropoxo)", "ωB97M-V": 4.82, "PBE0-D3(BJ)": 4.37, "r²SCAN-D4": 4.29, "B2GP-PLYP-D3(BJ)": 4.83, "CCSD(T)": 4.73}, {"member": "e⁻ + Al(OSiH3) → Al⁻ + SiH3O (X = OSiH3, siloxo)", "ωB97M-V": 5.65, "PBE0-D3(BJ)": 5.18, "r²SCAN-D4": 5.1, "B2GP-PLYP-D3(BJ)": 5.69, "CCSD(T)": 5.56}, {"member": "e⁻ + Al(SH) → Al⁻ + SH (X = SH, sulfanyl)", "ωB97M-V": 3.66, "PBE0-D3(BJ)": 3.32, "r²SCAN-D4": 3.22, "B2GP-PLYP-D3(BJ)": 3.56, "CCSD(T)": 3.46}, {"member": "e⁻ + Al(O2CH) → Al⁻ + O2CH (X = O2CH, formato)", "ωB97M-V": 5.2, "PBE0-D3(BJ)": 4.65, "r²SCAN-D4": 4.45, "B2GP-PLYP-D3(BJ)": 5.19, "CCSD(T)": 5.08}, {"member": "e⁻ + Al(OAc) → Al⁻ + OAc (X = OAc, acetato)", "ωB97M-V": 5.19, "PBE0-D3(BJ)": 4.61, "r²SCAN-D4": 4.39, "B2GP-PLYP-D3(BJ)": 5.0, "CCSD(T)": 5.0}, {"member": "e⁻ + Al(acac) → Al⁻ + acac (X = acac, acetylacetonato)", "ωB97M-V": 4.89, "PBE0-D3(BJ)": 4.54, "r²SCAN-D4": 4.49, "B2GP-PLYP-D3(BJ)": 4.94, "CCSD(T)": 4.73}, {"member": "e⁻ + Al(hfac) → Al⁻ + hfac (X = hfac, hexafluoroacetylacetonato)", "ωB97M-V": 5.02, "PBE0-D3(BJ)": 4.67, "r²SCAN-D4": 4.6, "B2GP-PLYP-D3(BJ)": 5.12}, {"member": "e⁻ + Al(Me-amd) → Al⁻ + Me-amd (X = Me-amd, N,N'-dimethylacetamidinato)", "ωB97M-V": 4.09, "PBE0-D3(BJ)": 3.73, "r²SCAN-D4": 3.59, "B2GP-PLYP-D3(BJ)": 4.15, "CCSD(T)": 3.98}, {"member": "e⁻ + Al(dmae) → Al⁻ + dmae (X = dmae, 2-dimethylaminoethoxo)", "ωB97M-V": 5.0, "PBE0-D3(BJ)": 4.51, "r²SCAN-D4": 4.32, "B2GP-PLYP-D3(BJ)": 5.08, "CCSD(T)": 4.96}], "agreement": {"margin": 0.05, "all methods": {"on_each_member's_sign": {"agree": 34, "disagree": 0}, "on_each_pair's_order": {"agree": 521, "disagree": 18, "too_close_to_tell": 22}}, "PBE0-D3(BJ) against ωB97M-V": {"on_each_member's_sign": {"agree": 34, "disagree": 0}, "on_each_pair's_order": {"agree": 533, "disagree": 4, "too_close_to_tell": 24}, "mean_difference": -0.392, "mean_absolute_difference_as_percent_of_the_mean_size": 9.9, "mean_absolute_difference_in_changes_between_members_as_percent_of_their_mean_size": 7.0}, "r²SCAN-D4 against ωB97M-V": {"on_each_member's_sign": {"agree": 34, "disagree": 0}, "on_each_pair's_order": {"agree": 528, "disagree": 11, "too_close_to_tell": 22}, "mean_difference": -0.526, "mean_absolute_difference_as_percent_of_the_mean_size": 13.3, "mean_absolute_difference_in_changes_between_members_as_percent_of_their_mean_size": 9.1}, "B2GP-PLYP-D3(BJ) against ωB97M-V": {"on_each_member's_sign": {"agree": 34, "disagree": 0}, "on_each_pair's_order": {"agree": 536, "disagree": 4, "too_close_to_tell": 21}, "mean_difference": -0.0471, "mean_absolute_difference_as_percent_of_the_mean_size": 1.8, "mean_absolute_difference_in_changes_between_members_as_percent_of_their_mean_size": 6.4}, "CCSD(T) against ωB97M-V": {"on_each_member's_sign": {"agree": 32, "disagree": 0}, "on_each_pair's_order": {"agree": 476, "disagree": 0, "too_close_to_tell": 20}, "mean_difference": -0.156, "mean_absolute_difference_as_percent_of_the_mean_size": 4.0, "mean_absolute_difference_in_changes_between_members_as_percent_of_their_mean_size": 3.9}}}]}